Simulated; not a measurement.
{"formula": "SrHfSi2O7", "space_group": "C2", "property": "dielectric response", "method": {"name": "r²SCAN perturbation theory, at 0 K", "program": "dft", "known_error": "In our tests against measurements, in r²SCAN, electronic permittivities under 5, in transition metals' compounds, were typically 10% off (4 crystals), and static ones under 20 were 4% off (85, mostly measured at room temperature)."}, "notes": ["The indices and the reflectance, at normal incidence, hold well below the gap and above the vibrations, and the polarisability is by Clausius and Mossotti's relation. A single permittivity is a mean over directions, and the single index and the reflectance follow from the mean electronic permittivity. The principal indices are listed lowest first, and the birefringence is their spread.", "Tensors have x along a and y in the plane of a and b, and a Born tensor is that of the atom at its site's listed position, with a row for each direction of the field. An element's sites are numbered in the structure's order.", "The listed frequencies are harmonic, at Γ and transverse, with each degenerate set given once. Stability away from Γ wasn't calculated.", "The static permittivity is for a cell that keeps its shape, so it leaves out any part from a piezoelectric strain.", "The values leave out spin–orbit coupling.", "The remaining notes are on the crystal's structure and ground state.", "The gap in r²SCAN is typically 20 to 30% too narrow, by our tests."], "values": {"static_permittivity": 11.1, "electronic_permittivity": 3.12, "ionic_permittivity": 7.96, "refractive_index": 1.77, "principal_refractive_indices": [1.741, 1.774, 1.788], "birefringence": 0.048, "reflectance_below_the_gap": 0.077, "electronic_polarisability_Å3_per_formula_unit": 13.9, "static_permittivity_tensor": [[12.6, 0, -3.0], [0, 8.63, 0], [-3.0, 0, 12.0]], "electronic_permittivity_tensor": [[3.18, 0, 0.05], [0, 3.15, 0], [0.05, 0, 3.05]], "born_charges_e": [{"site": "Sr", "mean": 2.5, "tensor": [[2.66, 0, 0.26], [0, 2.65, 0], [0.2, 0, 2.19]]}, {"site": "Hf", "mean": 5.03, "tensor": [[5.28, 0, 0.07], [0, 5.02, 0], [0.23, 0, 4.78]]}, {"site": "Si", "mean": 3.54, "tensor": [[3.56, -0.45, 0.02], [-0.34, 3.42, -0.36], [-0.05, -0.14, 3.66]]}, {"site": "O1", "mean": -1.97, "tensor": [[-2.98, 0, 0.41], [0, -1.43, 0], [0.49, 0, -1.49]]}, {"site": "O2", "mean": -2.09, "tensor": [[-1.7, -0.26, -0.7], [-0.26, -2.05, -0.36], [-0.72, -0.4, -2.51]]}, {"site": "O3", "mean": -2.11, "tensor": [[-1.7, 0.61, -0.34], [0.62, -2.71, 1.03], [-0.38, 0.95, -1.93]]}, {"site": "O4", "mean": -2.13, "tensor": [[-2.64, -0.42, 0.64], [-0.3, -1.78, 0.54], [0.7, 0.62, -1.96]]}], "infrared_active_frequencies_cm-1": [54, 140, 140, 174, 180, 209, 210, 229, 246, 263, 316, 350, 370, 371, 412, 438, 448, 476, 499, 539, 541, 567, 664, 860, 890, 902, 939, 944, 970, 984], "permittivity_that_each_adds": [2.26, 0.15, 0.05, 0.03, 0.17, 0.08, 0.6, 1.07, 1.09, 0.27, 0.35, 0.04, 0.03, 0.02, 0.08, 0.01, 0.37, 0.03, 0.03, 0.1, 0.0, 0.17, 0.04, 0.2, 0.3, 0.07, 0.3, 0.01, 0.03, 0.0], "other_optical_frequencies_cm-1": [], "highest_polar_longitudinal_frequency_cm-1": 1088}, "structure": {"cell": {"a": 7.023, "b": 8.707, "c": 4.674, "beta": 100.18}, "sites": [["Sr", "2a", 0, 0, 0], ["Hf", "2a", 0, 0.5993, 0], ["Si", "4c", 0.2095, 0.2749, 0.4256], ["O", "2b", 0, 0.2101, 0.5], ["O", "4c", 0.1361, 0.7794, 0.276], ["O", "4c", 0.1737, 0.436, 0.2461], ["O", "4c", 0.2218, 0.6428, 0.7806]], "relaxed_in": "r²SCAN", "starting_structure": "a calculated one from the Open Quantum Materials Database"}, "ground_state": {"method": "r²SCAN", "program": "dft", "energy_above_hull_meV_per_atom": 26, "magnetic_order": "none"}, "notes_on_the_results": {"notes": ["Of the 7.96 that the ions add to the mean permittivity, 2.26 comes from the vibration at 54 cm⁻¹ (kinetic energy 73% Sr and 17% Hf), 1.09 from that at 246 cm⁻¹ (58% O and 30% Hf) and 1.07 from that at 229 cm⁻¹ (51% O, 32% Hf and 14% Si). The polar vibrations' mean frequency, weighted by what each adds and taken over inverse squares, is 96 cm⁻¹.", "The lowest optical vibration's kinetic energy is 73% Sr and 17% Hf, and the highest one's 79% O and 21% Si.", "The remaining notes are on the crystal's structure and ground state.", "The crystal lies 26 meV per atom above another structure of this formula, one from OQMD in space group P2_1/c."]}, "run_times": {"this_property": ["r²SCAN DFPT Γ-point phonons, permittivity and Born charges with their ground state (11 atoms, 75 k-points, further k-points of its own for the field's response): 23 s on 16 vCPUs (Intel Xeon)."]}}